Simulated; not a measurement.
{"formula": "HfSbH", "space_group": "P-6m2", "property": "band gap", "method": {"name": "HSE06, without phonons or spin–orbit coupling, but for the values that name the coupling", "program": "dft", "known_error": "In our tests on 27 semiconductors to which it gave under 1 eV, HSE06 missed the measured gap by 0.2 eV on average."}, "notes": ["The change that spin–orbit coupling makes to the gap is from HSE06 made self-consistent with it.", "In our tests on 16 gaps under 4 eV, HSE06 with the coupling was 0.2 eV narrower than measured on average, and it can be 1 eV narrower in an ionic crystal."], "caution": "Some of these results are doubtful; see the notes after them.", "structure": {"cell": {"a": 3.75, "c": 3.932}, "sites": [["Hf", "1a", 0, 0, 0], ["Sb", "1d", "1/3", "2/3", 0.5], ["H", "1e", "2/3", "1/3", 0]], "relaxed_in": "r²SCAN", "starting_structure": "a calculated one from the Open Quantum Materials Database"}, "values": {"band_gap_eV": 0.25, "gap_type": "direct", "valence_top_at": "A", "conduction_bottom_at": "A", "least_direct_gap_eV": 0.25, "band_gap_with_spin_orbit_eV": 0.0}, "ground_state": {"method": "r²SCAN", "program": "dft", "energy_above_hull_meV_per_atom": 0, "band_gap_eV": 0.11, "band_gap_with_spin_orbit_eV": 0.0, "magnetic_order": "none"}, "notes_on_the_results": {"notes": ["With the coupling, any gap is under 0.05 eV."]}, "run_times": {"this_property": ["HSE06 single point with band energies, 3 runs (3 atoms, 7×7×7 k-mesh): from 9 s (bands at 3 k-points) to 13 s (bands at 4 k-points) on 16 vCPUs (AMD EPYC), summing to 34 s.", "HSE06+SOC single point with band energies (3 atoms, 7×7×7 k-mesh, bands at 1 k-point): 59 s on 16 vCPUs (Intel Xeon).", "Together these used 25 vCPU-minutes."]}}